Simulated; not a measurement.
{"formula": "Cs2CuCl7", "space_group": "I4/mmm", "property": "refractive index and optical absorption", "method": {"name": "r²SCAN+rVV10 by independent particles, moved to HSE06's gap, without excitons, local fields, phonons or spin–orbit coupling", "program": "dft", "known_error": "In our tests on 54 crystals with direct gaps over 1.2 eV, it missed the refractive index measured below the gap by 3% on average, while Abbe numbers were about a quarter too high, and absorption near the edge was often only half the measured."}, "notes": ["Local fields, which are strong in a molecule or a molecular ion, would lower the index most along its bonds, and can halve the birefringence.", "Coordinates of k are in the reciprocal axes of the conventional cell.", "The remaining notes are on the crystal's structure and ground state.", "DFT overbinds the Cl₃⁻ ion. In our test of the free ion, Cl⁻ and Cl₂ bind by 1.07 eV in CCSD(T), but by 1.50 in r²SCAN and 1.29 in HSE06. So a crystal that holds it can seem more stable than it is, by about that difference for each ion. In our tests on three salts of Br₃⁻ and I₃⁻, which are measured from the solid halogens, r²SCAN and HSE06 differed by under 0.1 eV, against 0.6 to 0.7 for those of F₃⁻.", "r²SCAN+rVV10 puts Cu's and Ag's filled d levels too high, so such a compound's gap is typically 1 to 2 eV too narrow, and can close."], "caution": "Some of these results are doubtful; see the notes after them.", "values": {"refractive_index_at_long_wavelengths": 2.27, "electronic_permittivity": 5.16, "refractive_index_at_589_nm": 2.69, "refractive_index_at_589_nm_by_polarisation": {"across c": 2.82, "along c": 2.43}, "birefringence_at_long_wavelengths": 0.059, "birefringence_at_589_nm": 0.389, "abbe_number": null, "onset_of_direct_absorption_at_1_per_μm_eV": 1.78, "onset_above_band_gap_eV": 0.0, "onset_of_direct_absorption_at_10_per_μm_eV": 1.86, "direct_absorption_at_589_nm_per_μm": 38, "efficiency_of_an_ideal_solar_cell_0.5_μm_thick_by_direct_absorption_percent": 27.2}, "structure": {"cell": {"a": 7.421, "c": 10.328}, "sites": [["Cs", "4d", 0, 0.5, 0.25], ["Cu", "2a", 0, 0, 0], ["Cl", "2b", 0, 0, 0.5], ["Cl", "4e", 0, 0, 0.2786], ["Cl", "8h", 0.2076, 0.2076, 0]], "relaxed_in": "r²SCAN+rVV10", "starting_structure": "a guess, made by putting other elements into another crystal's structure, and relaxing or resizing it with learned potentials"}, "ground_state": {"method": "r²SCAN+rVV10", "program": "dft", "energy_above_hull_meV_per_atom": 0, "magnetic_order": "none"}, "notes_on_the_results": {"notes": ["Every transition is moved up by 0.82 eV, which makes the least direct gap 1.78 eV, as in HSE06. That is also its band gap, to within 0.02 eV.", "The transition across r²SCAN+rVV10's least direct gap, at the zone-boundary point k = (0.5, 0.5, 0.5), is allowed: its Kane energy 2|p|²/m is 1.06 eV, as a mean over polarisations (1.6 across c and 0.00 along c). That is summed over the 2 transitions within about 0.03 eV of the lowest.", "Some polarisation reaches 1 per μm at 1.78 eV, and at 3.60 eV all of them do, a spread of 1.82 eV. By axis, it is first reached at 1.78 eV across c and 3.60 eV along c.", "Up to 9 eV, the mean ε₂, smoothed by 0.1 eV, has peaks of 8.1 at 2.1 eV, 10 at 4.0 eV and 0.50 at 6.0 eV.", "Light of 589 nm lies above the direct gap, so the index there is the real part of a complex one, which we haven't tested and which can change fast with the wavelength. The mean index doesn't rise from 656 nm to 486, where it is 3.29 and 1.76, so it has no Abbe number.", "The mean indices, the absorption, its onsets and the efficiency are from n and k averaged over the three principal polarisations, whose permittivities are the eigenvalues of the complex tensor. The electronic permittivity is the mean of those eigenvalues in the static limit, and so needn't be the mean index squared. At 589 nm the three polarisations have indices of 2.43, 2.82 and 2.82, and coefficients 4πk/λ of 0.06, 57 and 57 per μm. Where the polarisations differ much, a real film or powder can be far from their mean, depending on its grains' size and orientation.", "Sunlight (AM1.5G) offers 20.4 mA/cm² above the band gap of 1.77 eV, of which a film 500 nm thick on a mirror, with no reflection at its front, absorbs 20.1. With only the radiative loss of a perfect absorber with that gap, a film's efficiency would be 27.2%.", "At photon energies where a polarisation has a negative ε₁ and an ε₂ under 0.05, it reflects light and hardly absorbs it, so its k counts as zero in the absorption, the onsets and the efficiency.", "If this gap lies between the filled and the empty d levels of Cu, HSE06 may overstate it, since in pyrite it sets such levels over 1 eV farther apart than GW does (Zhang and Jiang, 2021, Front. Chem. 9, 747972). The onsets would then be too high, and the index too low.", "The onsets share the error of HSE06's gap. In our one test on a compound with trivalent Cu, Ag or Au, the mixed-valent AgO, HSE06's gap was a few tenths of an eV narrower than the measured one. But that measurement is probably of its wider, direct gap, so the test may show no error. HSE06 often overstates other metals' gaps between d levels."]}, "run_times": {"this_property": ["HSE06 single point with band energies (10 atoms, 75 k-points, bands at 5 k-points): 23 s on 16 vCPUs (Intel Xeon).", "r²SCAN+rVV10 single point with independent-particle optics (10 atoms, 75 k-points, 94 bands, k·p interpolation between the k-points): 25 s on 4 vCPUs (AMD EPYC).", "r²SCAN+rVV10 single point with independent-particle optics (10 atoms, 75 k-points, 1 k-point for the optics, 17 empty bands): 22 s on 4 vCPUs (Intel Xeon).", "Together these used 9.3 vCPU-minutes."]}}